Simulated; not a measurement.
{"formula": "FeVSe3", "space_group": "P2_1", "property": "refractive index and optical absorption", "method": {"name": "r²SCAN+rVV10 by independent particles, moved to HSE06's gap, without excitons, local fields, phonons or spin–orbit coupling", "program": "dft", "known_error": "We have no test on magnets, and in our tests on 54 other crystals with direct gaps over 1.2 eV, it missed the refractive index measured below the gap by 3% on average."}, "notes": ["HSE06 can open a false gap in a magnetic chalcogenide, pnictide or intermetallic compound of V, Cr, Fe, Co or Ni that is really a metal, or make a real gap far too wide: in one of our tests three times the measured one.", "The onsets share the error of HSE06's gap. In our tests on 44 magnetic insulators of 3d metals, HSE06 missed the measured gap, mostly an edge of absorption, by 0.7 eV on average, and was usually too wide.", "The remaining notes are on the crystal's structure and ground state.", "r²SCAN's large moments can open a gap in a chalcogenide or pnictide of Fe, Co or Ni that is really a metal, as FeSe is, though a real gap may also be over twice as wide.", "r²SCAN+rVV10 can choose the wrong magnetic order, or give one to a crystal that really has none."], "caution": "Some of these results are doubtful; see the notes after them.", "values": {"refractive_index_at_long_wavelengths": 3.53, "electronic_permittivity": 12.6, "refractive_index_at_589_nm": 3.99, "refractive_index_at_589_nm_by_polarisation": {"nearly perpendicular to the ab plane": 3.51, "along b": 4.17, "at 6° from a": 4.3}, "birefringence_at_long_wavelengths": 0.815, "birefringence_at_589_nm": 0.789, "abbe_number": null, "onset_of_direct_absorption_at_1_per_μm_eV": 1.54, "onset_above_band_gap_eV": 0.06, "onset_of_direct_absorption_at_10_per_μm_eV": 1.59, "direct_absorption_at_589_nm_per_μm": 23, "efficiency_of_an_ideal_solar_cell_0.5_μm_thick_by_direct_absorption_percent": 30.1}, "structure": {"cell": {"a": 3.679, "b": 5.993, "c": 9.835, "beta": 99.27}, "sites": [["Fe", "2a", 0.1072, 0, 0.2372], ["V", "2a", 0.3094, 0.8736, 0.6708], ["Se", "2a", 0.1247, 0.6095, 0.2279], ["Se", "2a", 0.2433, 0.1615, 0.4585], ["Se", "2a", 0.4442, 0.6446, 0.885]], "relaxed_in": "r²SCAN+rVV10", "starting_structure": "a calculated one from the Alexandria database"}, "ground_state": {"method": "r²SCAN+rVV10", "program": "dft", "energy_above_hull_meV_per_atom": 71, "magnetic_order": "antiferromagnetic"}, "notes_on_the_results": {"notes": ["Every transition is moved up by 1.08 eV, which makes the least direct gap 1.54 eV, as in HSE06. The band gap in HSE06 is 1.48 eV, and without phonons nothing is absorbed between the two.", "The transition across r²SCAN+rVV10's least direct gap is weak: its Kane energy 2|p|²/m is 0.07 eV, as a mean over polarisations. The first transition at that point whose mean Kane energy is 1 eV or more lies 2.08 eV higher. But absorption is strong just above that gap, so the transition across the least direct gap doesn't describe the edge.", "The polarisations' onsets lie close together: their spread, from where one reaches 1 per μm to where all do, is 0.03 eV.", "Up to 9 eV, the mean ε₂, smoothed by 0.1 eV, has peaks of 12 at 1.9 eV and 13 at 2.4 eV.", "Light of 589 nm lies above the direct gap, so the index there is the real part of a complex one, which we haven't tested and which can change fast with the wavelength. The mean index doesn't rise from 656 nm to 486, where it is 4.53 and 3.63, so it has no Abbe number.", "The mean indices, the absorption, its onsets and the efficiency are from n and k averaged over the three principal polarisations, whose permittivities are the eigenvalues of the complex tensor. The electronic permittivity is the mean of those eigenvalues in the static limit, and so needn't be the mean index squared. At 589 nm the three polarisations have indices of 3.51, 4.17 and 4.30, and coefficients 4πk/λ of 16, 30 and 23 per μm. Where the polarisations differ much, a real film or powder can be far from their mean, depending on its grains' size and orientation.", "Sunlight (AM1.5G) offers 29.8 mA/cm² above the band gap of 1.48 eV, of which a film 500 nm thick on a mirror, with no reflection at its front, absorbs 27.7 by direct transitions. With only the radiative loss of a perfect absorber with that gap, a film's efficiency would be 30.1%. That is as uncertain as the absorption near the edge.", "The shift exceeds the gap that it corrects, so the strength of the absorption near the edge is uncertain. Where that absorption is strong, the index is uncertain too, even at long wavelengths. In a magnet one shift for all transitions is crude, and those within an ion's own shell, which colour many such crystals, are missing. Local fields would lower the index and the absorption most for light polarised perpendicular to its layers. In our tests on four layered semiconductors, that index less the one within the layers was 0.2 to 0.6 too high, so a large birefringence may be half the real one, and a small one many times too small or of the wrong sign.", "The remaining notes are on the crystal's structure and ground state.", "The crystal's relaxation began in space group Ama2 with 10 atoms in the primitive cell, and didn't keep that symmetry."]}, "run_times": {"this_property": ["HSE06 single point with band energies, 2 runs (20 atoms, 18 k-points, spin-polarised): 5.4 min (bands at 1 k-point) and 27 min (bands at 12 k-points) on 16 vCPUs (Intel Xeon).", "PBEsol+U single point (20 atoms, 8 k-points, spin-polarised): 22 s on 4 vCPUs (Intel Xeon).", "PBEsol+U single point (20 atoms, 8 k-points, spin-polarised): 25 s on 16 vCPUs (Intel Xeon).", "PBEsol+U search for the lowest filling of the orbitals (20 atoms, 8 k-points, spin-polarised, light settings): 3.5 min on 4 vCPUs (Intel Xeon).", "HSE06 single point with band energies (20 atoms, 18 k-points, bands at 12 k-points, spin-polarised): 64 min on 16 vCPUs (Intel Xeon).", "r²SCAN+rVV10 single point with independent-particle optics, 2 runs (20 atoms, 96 k-points, spin-polarised): 2.5 min (1 k-point for the optics, 65 empty bands) and 91 min (121 empty bands, k·p interpolation between the k-points) on 16 vCPUs (Intel Xeon).", "Together these used 51 vCPU-hours."]}}